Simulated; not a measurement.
{"formula": "In7GaP8", "space_group": "F-43m", "property": "point defect", "of": {"defect": "interstitial H"}, "method": {"name": "DD-RSH-CAM supercell at one k-point, with the atoms held where r²SCAN+rVV10 left them after a search in PBEsol, and corrected for its size", "program": "VASP 6.6.1, with our DFT code for the band gap and the permittivities, and pydefect 0.10.1 for the correction", "known_error": "Hydrogen's levels were 0.13 eV from measured ones on average in eight semiconductors."}, "notes": ["Charges from +1 to −1 were calculated, in a supercell of 64 atoms whose images lie 11.7 Å apart. There, at one mean-value k-point, away from Γ, VASP relaxed 13 defect structures with PBEsol, and then, with r²SCAN+rVV10, the best at each charge that the defect held. A relaxation stops, often at its first step in the second functional, once it is predicted to gain under 4 meV more in the first or 8 meV in the second, and that gain is counted. One that runs out of steps may have up to 50 meV left. The size correction (after Kumagai and Oba) uses a static permittivity of 12.5.", "VASP then ran DD-RSH-CAM on four of the defect's structures and on the perfect cell, with the atoms held. Those are the states that were stable in r²SCAN or might become so, and the hybrid hasn't tested any other charge. The valence-band top is the perfect cell's highest level, moved by r²SCAN's step from its k-point to the true top, and the gap of 1.5 eV is DD-RSH-CAM's by our DFT code. DD-RSH-CAM's share of exact exchange falls from 100% at short range to 10% at long range, which is the inverse of the crystal's electronic permittivity, and is half way between at 0.4 Å.", "Only its likeliest places were calculated, so a lower one may have been missed. Only the nearest neighbours are listed, so longer bonds may be left out."], "caution": "The crystal's structure or ground state is in some doubt; see the notes after the results.", "values": {"host_band_gap_eV": 1.46, "stable_charges": [1, -1], "transition_levels": [{"charges": "+1/-1", "above_valence_band_eV": 1.33, "below_conduction_band_eV": 0.13}]}, "structure": {"cell": {"a": 11.661}, "sites": [["In", "4a", 0, 0, 0], ["In", "24g", 0.0004, 0.25, 0.25], ["Ga", "4b", 0.5, 0.5, 0.5], ["P", "16e", 0.3804, 0.3804, 0.3804], ["P", "16e", 0.875, 0.875, 0.875]], "relaxed_in": "r²SCAN+rVV10", "starting_structure": "an ordered model of a disordered alloy, made by putting other elements into a structure from the Materials Project or the Crystallography Open Database and relaxing it with the learned potential PET-OMat"}, "ground_state": {"method": "r²SCAN+rVV10", "program": "our DFT code", "energy_above_hull_meV_per_atom": 14, "magnetic_order": "none"}, "notes_on_the_results": {"notes": ["As the Fermi level rises through the gap, the defect's charge goes from +1 to −1. (+1/−1) lies 1.33 eV above the valence-band top and 0.13 eV below the conduction-band bottom. It takes more than one electron at once (negative U), and there the charge 0 lies 0.12 eV higher by a hydrogen-like estimate.", "Counting from the valence-band top, the study from r²SCAN+rVV10's energies, in HSE06's gap of 1.4 eV, has (+1/−1) at 1.18 eV. That puts (+1/−1) 0.23 eV below HSE06's conduction-band bottom.", "At a charge of +1, it has 1 P at 1.40 Å. At a charge of −1, it has 3 In at 2.17 Å.", "The remaining notes are on the crystal's structure and ground state.", "At its size, the gap in r²SCAN+rVV10 is typically 20 to 40% too narrow, by our tests, and can be under half the real one."]}, "run_times": {"this_property": ["Our DFT code, r²SCAN DFPT permittivity and Born charges with their ground state (16 atoms, 4×4×4 k-mesh, 6×6×6 k-mesh for the density and further k-points of its own for the field's response): 37 s on 16 vCPUs (AMD EPYC).", "Our DFT code, RPA@r²SCAN dielectric matrix at one q-point with its ground state (16 atoms, 1 k-point, 1,654 empty bands, 150 eV screening cutoff): 19 s on 16 vCPUs (AMD EPYC).", "Our DFT code, DD-RSH-CAM single point (16 atoms, 4×4×4 k-mesh): 44 s on 16 vCPUs (AMD EPYC).", "Our DFT code, r²SCAN single point, 2 runs (16 atoms): 5 s (3×3×3 k-mesh) and 8 s (5×5×5 k-mesh) on 4 vCPUs (AMD EPYC).", "Our DFT code, r²SCAN single point with band energies, 3 runs (16 atoms): from 6 s (3×3×3 k-mesh, bands at 2 k-points) to 12 s (3×3×3 k-mesh, bands at 22 k-points) on 4 vCPUs (AMD EPYC), summing to 28 s.", "Our DFT code, HSE06 single point (16 atoms, 4×4×4 k-mesh): 46 s on 16 vCPUs (AMD EPYC).", "Our DFT code, r²SCAN DFPT Γ-point phonons, permittivity and Born charges with their ground state (16 atoms, 4×4×4 k-mesh, 6×6×6 k-mesh for the density and further k-points of its own for the field's response): 83 s on 16 vCPUs (AMD EPYC).", "pydefect, finite-size charge corrections, 18 runs: 2 to 3 s each on 4 vCPUs (AMD EPYC), summing to 38 s.", "Its runs, timed or not, include those on the perfect crystal, and the semilocal search for the defect's structures."]}}